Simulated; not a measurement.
{"formula": "Li13P4N10Cl3", "space_group": "Fm-3m", "property": "band gap", "method": {"name": "HSE06, without phonons or spin–orbit coupling, but for the values that name the coupling", "program": "dft", "known_error": "In our tests on ten ionic halides to which it gave 4 to 6 eV, HSE06 was 1.1 to 2.6 eV narrower than the measured band gap."}, "structure": {"cell": {"a": 13.852}, "sites": [["Li", "24e", 0.144, 0, 0], ["Li", "32f", 0.3718, 0.3718, 0.3718], ["Li", "48h", 0, 0.1821, 0.1821], ["P", "32f", 0.1776, 0.1776, 0.1776], ["N", "32f", 0.1123, 0.1123, 0.1123], ["N", "48g", 0.1133, 0.25, 0.25], ["Cl", "24e", 0.3162, 0, 0]], "relaxed_in": "r²SCAN", "starting_structure": "a measured one from the Crystallography Open Database"}, "values": {"band_gap_eV": 5.06, "gap_type": "indirect", "valence_top_at": "X", "conduction_bottom_at": "Γ", "least_direct_gap_eV": 5.3, "least_direct_gap_at": "Γ", "band_gap_with_spin_orbit_eV": 5.06}, "ground_state": {"method": "r²SCAN", "program": "dft", "energy_above_hull_meV_per_atom": 0, "band_gap_eV": 4.22, "magnetic_order": "none"}, "notes_on_the_results": {"notes": ["Spin–orbit coupling doesn't change the gap in r²SCAN on this structure, and so is taken not to change HSE06's."]}, "run_times": {"this_property": ["HSE06 single point with band energies (60 atoms, 2×2×2 k-mesh, bands at 1 k-point): 33 s on 16 vCPUs (AMD EPYC).", "r²SCAN+SOC single point with band energies (60 atoms, 16 k-points, with a search for the band edges over many further k-points): 28 s on 16 vCPUs (AMD EPYC).", "Together these used 16 vCPU-minutes.", "Of these, the runs added for a study of the band edges with spin–orbit coupling (methods run: r²SCAN+SOC) used 7.5 vCPU-minutes.", "A calculation may also rest on runs that weren't added for it."]}}